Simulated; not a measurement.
{"formula": "BaRuRhGe2", "space_group": "I-4m2", "property": "plasma frequency and Fermi velocity", "method": {"name": "r²SCAN", "program": "The DFT code and BoltzTraP2 26.3.1", "known_error": "In our tests on 28 metals, its plasma frequencies missed the measured ones by 13% in the median and were mostly too high, most of all in the magnets Fe and FeSn, at 1.7 and 2.6 times the measured."}, "notes": ["BoltzTraP2 interpolated the bands from 180 irreducible k-points. The sums over the Fermi surface are at 300 K, without spin–orbit coupling. The plasma frequency is Drude's, unscreened. All electrons are taken to have one mean free path λ, which isn't calculated. Correlations that make electrons heavier are left out."], "structure": {"cell": {"a": 4.291, "c": 11.485}, "sites": [["Ba", "2a", 0, 0, 0], ["Ru", "2c", 0, 0.5, 0.25], ["Rh", "2d", 0, 0.5, 0.75], ["Ge", "4e", 0, 0, 0.349]], "relaxed_in": "r²SCAN", "starting_structure": "a calculated one from the Alexandria database"}, "values": {"plasma_frequency_eV": 3.49, "rms_fermi_velocity_1e5_m_per_s": 5.2, "resistivity_times_mean_free_path_1e-16_ohm_m2": 21.6, "lowest_plasma_frequency_eV": 3.0, "highest_plasma_frequency_eV": 4.3, "resistivity_times_mean_free_path_along_best_axis_1e-16_ohm_m2": 13.9, "resistivity_times_mean_free_path_along_worst_axis_1e-16_ohm_m2": 29.9}, "ground_state": {"method": "r²SCAN", "program": "dft", "energy_above_hull_meV_per_atom": 0, "magnetic_order": "none"}, "notes_on_the_results": {"notes": ["The plasma frequency is 3.00 eV in the ab plane and 4.30 along c, with a root mean square of 3.49. On their own k-mesh, these sums have 0.36 states per eV and atom at the Fermi level.", "The resistivity times λ is 29.9 × 10⁻¹⁶ Ω m² in the ab plane and 13.9 along c, with a harmonic mean of 21.6."]}, "run_times": {"this_property": ["r²SCAN single point with band energies, 3 runs (5 atoms, 400 k-points): from 23 s (bands at 87 k-points) to 42 s (bands at 320 k-points) on 4 vCPUs (AMD EPYC), summing to 95 s.", "BoltzTraP2, band interpolation and Boltzmann transport, 2 runs (5 atoms, 4 bands): 5 s (87 irreducible k-points) and 6 s (180 irreducible k-points) on 4 vCPUs (AMD EPYC).", "Together these used 7.1 vCPU-minutes."]}}